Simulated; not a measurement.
{"formula": "BaTi2O5", "space_group": "Pnma", "property": "core-level shift in X-ray photoemission", "of": {"line": "Ti 2p", "reference": "titanium, in space group 194"}, "method": {"name": "r²SCAN without spin–orbit coupling, with a core electron taken out of one atom in a supercell of 96 atoms, and the valence electrons relaxed (ΔSCF). Our own script subtracts the reference crystal's result", "program": "VASP 6.6.1, with our DFT code and pydefect 0.10.1 for a charged supercell's images", "known_error": "In our tests on 16 lines of oxides with a gap, 11 shifts were 0.4 to 1.5 eV above the measured ones, by 1.1 on average, and the others, which were Ti's and those of the narrow-gap Bi₂O₂Se, were up to 0.8 below them."}, "notes": ["The hole leaves the supercell charged. The screening part includes a correction of +0.42 eV for its periodic images, with the electrons' permittivity of 4.3 to 4.4 that our DFT code gives in r²SCAN.", "Counted from the valence band's top, as the known error's measurements of such crystals are too, a shift tells as much of that top as of the atom's charge. Counted from the Fermi level, as most spectra are, the line would lie higher by up to that top's real distance from the conduction band. The top is r²SCAN's, whose error differs between kinds of state, so a small shift between two crystals with unlike tops may be the functional's.", "The sites of Ti are numbered as the structure lists them, and a value without a site is the mean over its atoms.", "A positive shift is a higher binding energy than the reference's. The initial-state part is from the level's depth in the ground state, and the screening part is positive where the hole is screened less well than in the reference. Satellites, vibrations and surfaces are left out.", "The level's depth is from the crystal's own cell, and the screening part from two runs of the supercell with the same settings, with the hole and without. There the hole's atom is a species of its own, and the others may have softer PAW files.", "The reference was calculated at its measured structure.", "The remaining notes are on the crystal's structure and ground state.", "In a wide-gap oxide of Ti, V, Nb, Ta, Mo or W, the gap in r²SCAN is typically 0 to 15% below the measured edge of absorption, by our tests."], "structure": {"cell": {"a": 10.304, "b": 3.919, "c": 10.913}, "sites": [["Ba", "4c", 0.05, 0.25, 0.177], ["Ti", "4c", 0.1468, 0.25, 0.5923], ["Ti", "4c", 0.2662, 0.25, 0.8974], ["O", "4c", 0.0996, 0.25, 0.9246], ["O", "4c", 0.1992, 0.25, 0.417], ["O", "4c", 0.2654, 0.25, 0.7201], ["O", "4c", 0.3258, 0.25, 0.0694], ["O", "4c", 0.4893, 0.25, 0.8508]], "relaxed_in": "r²SCAN", "starting_structure": "a calculated one from the Materials Project"}, "values": {"binding_energy_from_the_valence_band_top_eV": 454.92, "binding_energy_shift_eV": 1.12, "initial_state_part_eV": -0.99, "screening_part_eV": 2.12, "binding_energy_from_the_valence_band_top_by_site_eV": {"Ti1": 454.82, "Ti2": 455.03}, "binding_energy_shift_by_site_eV": {"Ti1": 1.02, "Ti2": 1.23}, "initial_state_part_by_site_eV": {"Ti1": -1.1, "Ti2": -0.88}, "screening_part_by_site_eV": {"Ti1": 2.12, "Ti2": 2.11}, "counted_from": "the valence band's top", "reference_counted_from": "the Fermi level"}, "ground_state": {"method": "r²SCAN", "program": "our DFT code", "energy_above_hull_meV_per_atom": 1, "magnetic_order": "none"}, "run_times": {"this_property": ["Our DFT code, r²SCAN DFPT permittivity and Born charges with their ground state (32 atoms, 24 k-points, further k-points of its own for the field's response): 19 s on 16 vCPUs (AMD EPYC).", "pydefect, image-charge correction: 1 s on 4 vCPUs (AMD EPYC).", "Its runs, timed or not, include those on its reference."]}}